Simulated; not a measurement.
{"material": "amorphous SiO₂/largely crystalline HfO₂ with an oxide layer of Bi, at 3.6×10¹⁴ cations/cm²", "family": "thinner and thicker dipole layers between amorphous silica and largely crystalline hafnia", "design": {"dopant": "Bi", "codopant": null, "share": 50, "cations": 4}, "added_cations_1e14_per_cm2": {"Bi": 3.63}, "method": "Learned potentials made this structure. NEP89 quenched the two films, and PET-MAD relaxed them, and then, with every mass set to 25 u, melted the middle of the stack at 5000 K, held it at 3200 K for 4.5 ps, cooled it to 1400 K in 9 ps and then to 100 K, and relaxed it. r²SCAN at 500 eV (PAW, Γ point, dipole correction) then relaxed it for up to 12 steps, towards 0.12 eV/Å. Atoms tagged 0 stayed where the potentials put them, and those tagged 2 moved as one body. The undoped stacks' and crystalline oxides' values were calculated beforehand in the DFT code, with the same PAW files. A threshold shift is the vacuum step of a blank, which is the same stack with a layer of HfO₂, less this stack's. The blank's layer has as many cations as this one. What HSE06 adds to the blank is taken from a blank with eight. No cell was tested for whether bonds still join the silica to the hafnia.", "check_against_measurements": "At this dose the method failed its check. With La, Al and Y, mean shifts from the blank were 0.165 V off, where predicting no shift gives 0.166, though the three came out in the measured order. From the stack with no layer, which wasn't the check's zero, they were 0.05 V off. The measured values were interpolated or scaled from other doses, and the other elements and quantities are unchecked at this one. No measured shift was compared for Bi.", "limits": "There is no silicon channel, gate metal or fixed charge, and the layer was put at the interface by hand. The potentials have no explicit long-range electrostatics. PET-MAD's energies favour large dipoles more than r²SCAN's do, so it probably exaggerates differences between layers. The slab's free faces can set its gap. The melt's height is fixed by an assumed volume for each oxide, which the added thickness mostly repeats.", "note": "This is one small glass. Its step scatters from glass to glass by 0.6 to 1.2 V, depending on the layer, so only the mean of many is a prediction. A state's shares are as the DFT code divides it among the atoms, and another division would give other shares.", "zero_of_the_shifts": "The blank only adds HfO₂ to HfO₂, which should shift nothing, yet its vacuum step lies 0.21 ± 0.05 V from that of the stack with no layer, for an unknown cause. So the zero of these shifts is unsure by about that much, and those from the blank were mostly more negative than the measured ones.", "threshold_shift_of_all_cells_V": {"mean": -0.483, "standard_error": 0.069, "cells": 128, "mean_from_the_stack_with_no_layer": -0.269}, "r2SCAN": {"vacuum_step_hafnia_less_silica_eV": -1.419, "slab_gap_eV": 3.152, "highest_filled_state_shares": {"O": 0.85, "Si": 0.0, "Hf": 0.03, "Bi": 0.12}, "lowest_empty_state_shares": {"O": 0.37, "Si": 0.0, "Hf": 0.11, "Bi": 0.52}, "threshold_shift_V": -0.219, "largest_force_left_eV_per_angstrom": 0.182, "dopants": {"Bi": {"effective_coordination_number": 3.29, "oxygen_bond_angstrom": 2.148, "share_of_its_oxygens_on_Si": 0.25, "share_of_its_oxygens_on_Hf": 0.83}}, "Si_O_Si_bridges": 44, "oxygens_on_one_Si": 8, "O_O_bonds": 0}, "HSE06_on_that_structure": {"vacuum_step_hafnia_less_silica_eV": -1.517, "slab_gap_eV": 3.996}, "structure_from_the_learned_potentials": {"cell_angstrom": [10.5, 10.5, 28.0], "elements": "O O Si O Si O Si O O O O Si O Si O O Si O O O O O O Si O O O O Si O O O Si Si Si O O Si O O Si O Si O O Si Si O O Si O Si Si O Si Si O O O O O O O O O O O Si O O Si Si O O Hf Hf O O O Hf Hf O O O O Hf Hf O Hf O Hf Hf O O O O O O O Hf Hf O O O O O O O O O Hf Hf O O O Hf Hf O O Hf O Hf O O O O Hf O Hf Hf O Hf Hf O O O O O Hf O Hf O O O O O O Bi O O Bi O Bi Bi", "tags": "0000110011101101010100000011000010000101101100111010111101000110010010101112212211121221222121112122111121111221121212222122211122211222121212211111111111", "positions_angstrom": [[2.664, 7.051, 7.424], [5.564, 3.476, 7.896], [6.219, 0.589, 6.926], [2.446, 10.055, 8.836], [4.068, 8.045, 11.083], [6.297, 0.858, 10.344], [6.163, 3.412, 6.395], [1.375, 8.033, 5.391], [7.672, 6.915, 12.544], [6.758, 6.748, 10.006], [0.526, 6.036, 11.911], [8.824, 4.387, 7.213], [5.094, 7.211, 12.034], [6.099, 3.472, 11.087], [7.292, 1.156, 8.038], [1.933, 5.104, 14.108], [5.41, 6.345, 5.902], [3.759, 7.107, 9.793], [6.736, 7.254, 5.592], [0.388, 10.397, 10.12], [0.376, 8.959, 7.643], [8.032, 5.595, 7.893], [9.531, 3.603, 8.453], [0.558, 3.048, 8.475], [3.46, 4.846, 8.474], [6.916, 9.828, 6.191], [10.092, 6.534, 14.351], [7.18, 3.228, 9.891], [0.179, 8.973, 6.044], [4.008, 6.889, 5.208], [3.392, 2.081, 8.496], [5.607, 4.732, 5.578], [0.482, 5.49, 13.491], [7.649, 8.38, 6.383], [3.836, 6.4, 8.351], [9.908, 4.815, 6.073], [5.872, 1.86, 5.929], [8.291, 8.442, 12.579], [5.21, 6.528, 7.5], [1.051, 7.951, 9.986], [10.42, 1.348, 10.64], [7.77, 8.082, 7.994], [6.446, 6.463, 11.576], [9.337, 6.715, 9.87], [9.162, 8.438, 5.746], [3.307, 0.58, 7.873], [7.996, 6.8, 8.964], [9.756, 8.363, 11.9], [2.945, 10.456, 14.704], [0.934, 4.253, 5.967], [2.906, 8.649, 12.034], [4.21, 3.451, 8.759], [7.458, 1.663, 9.562], [7.164, 3.942, 15.166], [1.029, 9.318, 9.102], [5.964, 10.188, 11.381], [0.987, 2.714, 5.346], [4.637, 3.398, 10.347], [1.383, 4.032, 7.496], [1.86, 5.415, 5.334], [4.829, 0.07, 7.622], [0.813, 2.609, 10.014], [8.901, 1.362, 10.154], [2.594, 0.757, 6.418], [7.766, 3.491, 6.414], [0.061, 1.492, 12.234], [0.278, 0.039, 5.538], [2.464, 6.873, 5.804], [4.899, 9.32, 10.516], [0.528, 1.597, 7.727], [10.449, 7.235, 10.955], [1.073, 1.298, 6.197], [2.105, 7.597, 18.569], [10.209, 3.671, 19.165], [10.164, 2.128, 14.052], [2.352, 8.736, 22.372], [0.881, 8.739, 20.978], [3.279, 10.362, 17.206], [8.852, 8.747, 20.771], [2.354, 1.734, 22.371], [7.566, 9.104, 19.053], [0.224, 0.118, 14.833], [7.837, 7.25, 18.585], [1.206, 10.487, 22.792], [3.001, 2.462, 16.78], [2.353, 5.232, 22.369], [10.269, 3.485, 21.256], [1.384, 1.16, 18.35], [7.606, 5.237, 22.356], [3.651, 6.985, 22.741], [5.016, 6.986, 21.266], [9.546, 1.931, 18.344], [3.65, 10.485, 22.747], [8.97, 10.475, 18.711], [6.665, 5.19, 17.939], [5.057, 7.278, 19.13], [8.852, 1.736, 20.774], [4.398, 2.902, 13.991], [0.884, 5.235, 20.973], [5.014, 10.486, 21.268], [6.122, 7.03, 17.241], [4.362, 7.971, 16.69], [4.714, 10.469, 19.214], [4.539, 4.627, 16.322], [3.598, 8.74, 20.786], [9.45, 5.206, 16.837], [10.208, 6.552, 19.135], [8.243, 1.381, 14.371], [7.325, 9.369, 11.658], [6.128, 8.737, 20.972], [5.017, 3.485, 21.265], [3.414, 1.509, 18.607], [4.792, 3.028, 18.895], [6.13, 1.734, 20.979], [7.216, 6.827, 15.631], [10.271, 6.986, 21.254], [3.724, 8.646, 18.543], [8.903, 6.989, 22.724], [6.46, 10.484, 22.79], [7.605, 8.738, 22.357], [8.856, 5.238, 20.771], [8.601, 5.146, 18.613], [1.206, 3.486, 22.792], [8.901, 10.489, 22.734], [3.602, 1.733, 20.785], [7.89, 3.023, 18.12], [1.62, 0.989, 16.192], [8.233, 8.981, 14.059], [7.608, 1.735, 22.362], [10.268, 10.489, 21.259], [3.65, 3.482, 22.741], [3.145, 3.786, 15.119], [5.896, 3.441, 17.264], [6.13, 5.237, 20.971], [6.461, 3.49, 22.787], [1.208, 6.984, 22.787], [6.571, 9.145, 17.381], [8.901, 3.488, 22.727], [8.546, 5.504, 15.132], [3.602, 5.232, 20.785], [6.358, 2.412, 14.252], [0.884, 1.737, 20.977], [6.462, 6.988, 22.785], [1.564, 2.406, 14.694], [10.134, 1.9, 16.47], [5.179, 0.105, 12.774], [9.944, 4.144, 13.714], [2.996, 0.195, 12.626], [6.505, 2.51, 12.297], [5.802, 1.654, 16.138], [4.839, 9.938, 15.686], [6.258, 4.908, 11.789], [8.801, 10.185, 15.587], [1.449, 5.676, 18.541]]}, "structure_after_r2SCAN": {"cell_angstrom": [10.5, 10.5, 28.0], "elements": "O O Si O Si O Si O O O O Si O Si O O Si O O O O O O Si O O O O Si O O O Si Si Si O O Si O O Si O Si O O Si Si O O Si O Si Si O Si Si O O O O O O O O O O O Si O O Si Si O O Hf Hf O O O Hf Hf O O O O Hf Hf O Hf O Hf Hf O O O O O O O Hf Hf O O O O O O O O O Hf Hf O O O Hf Hf O O Hf O Hf O O O O Hf O Hf Hf O Hf Hf O O O O O Hf O Hf O O O O O O Bi O O Bi O Bi Bi", "tags": "0000110011101101010100000011000010000101101100111010111101000110010010101112212211121221222121112122111121111221121212222122211122211222121212211111111111", "positions_angstrom": [[2.664, 7.051, 7.424], [5.564, 3.476, 7.896], [6.219, 0.589, 6.926], [2.446, 10.055, 8.836], [4.073, 8.15, 11.025], [6.365, 0.922, 10.355], [6.163, 3.412, 6.395], [1.375, 8.033, 5.391], [7.655, 6.84, 12.446], [6.714, 6.745, 9.953], [0.468, 5.978, 11.85], [8.824, 4.387, 7.213], [5.088, 7.332, 12.004], [6.099, 3.526, 11.028], [7.292, 1.156, 8.038], [1.743, 5.038, 14.072], [5.41, 6.345, 5.902], [3.783, 7.16, 9.77], [6.736, 7.254, 5.592], [0.344, 10.37, 10.077], [0.376, 8.959, 7.643], [8.032, 5.595, 7.893], [9.531, 3.603, 8.453], [0.558, 3.048, 8.475], [3.46, 4.846, 8.474], [6.916, 9.828, 6.191], [9.838, 6.399, 14.234], [7.185, 3.303, 9.832], [0.179, 8.973, 6.044], [4.008, 6.889, 5.208], [3.392, 2.081, 8.496], [5.607, 4.732, 5.578], [0.308, 5.41, 13.409], [7.649, 8.38, 6.383], [3.836, 6.4, 8.351], [9.908, 4.815, 6.073], [5.872, 1.86, 5.929], [8.279, 8.361, 12.536], [5.21, 6.528, 7.5], [1.06, 7.927, 9.975], [10.444, 1.334, 10.603], [7.77, 8.082, 7.994], [6.374, 6.49, 11.515], [9.314, 6.732, 9.85], [9.162, 8.438, 5.746], [3.307, 0.58, 7.873], [7.979, 6.801, 8.951], [9.759, 8.327, 11.901], [2.867, 10.537, 14.441], [0.934, 4.253, 5.967], [2.913, 8.819, 11.924], [4.21, 3.451, 8.759], [7.49, 1.73, 9.534], [6.922, 3.654, 15.054], [1.034, 9.299, 9.093], [6.042, 10.224, 11.349], [0.987, 2.714, 5.346], [4.63, 3.348, 10.335], [1.383, 4.032, 7.496], [1.86, 5.415, 5.334], [4.829, 0.07, 7.622], [0.851, 2.598, 10.004], [8.927, 1.446, 10.138], [2.594, 0.757, 6.418], [7.766, 3.491, 6.414], [0.125, 1.405, 12.192], [0.278, 0.039, 5.538], [2.464, 6.873, 5.804], [4.945, 9.408, 10.48], [0.528, 1.597, 7.727], [10.439, 7.217, 10.927], [1.073, 1.298, 6.197], [1.773, 7.426, 18.342], [9.892, 3.45, 18.906], [9.995, 2.081, 13.942], [1.972, 8.496, 22.106], [0.501, 8.499, 20.713], [3.066, 10.152, 16.91], [8.472, 8.507, 20.506], [1.973, 1.494, 22.106], [7.28, 8.779, 18.706], [0.106, -0.055, 14.704], [7.501, 6.955, 18.208], [0.826, 10.247, 22.527], [2.999, 2.346, 16.553], [1.972, 4.992, 22.104], [9.889, 3.245, 20.991], [1.17, 1.041, 18.017], [7.226, 4.998, 22.09], [3.27, 6.745, 22.476], [4.635, 6.746, 21.0], [9.331, 1.692, 18.076], [3.269, 10.245, 22.481], [8.727, 10.215, 18.455], [6.36, 4.829, 17.898], [4.693, 6.979, 18.856], [8.472, 1.496, 20.508], [4.258, 2.826, 13.84], [0.504, 4.995, 20.708], [4.633, 10.246, 21.003], [5.563, 6.452, 16.944], [3.95, 7.656, 16.408], [4.353, 10.23, 18.98], [4.451, 4.686, 16.207], [3.218, 8.5, 20.52], [9.129, 4.967, 16.556], [9.888, 6.34, 18.877], [8.121, 1.189, 14.126], [7.361, 9.336, 11.609], [5.748, 8.497, 20.707], [4.636, 3.245, 21.0], [3.189, 1.305, 18.368], [4.571, 2.79, 18.7], [5.75, 1.494, 20.714], [6.841, 6.538, 15.45], [9.891, 6.746, 20.989], [3.439, 8.417, 18.244], [8.523, 6.75, 22.458], [6.08, 10.244, 22.525], [7.225, 8.498, 22.092], [8.476, 4.998, 20.505], [8.322, 4.93, 18.346], [0.825, 3.246, 22.527], [8.521, 10.249, 22.469], [3.222, 1.493, 20.52], [7.619, 2.681, 17.815], [1.527, 0.847, 15.899], [8.11, 8.784, 14.044], [7.227, 1.495, 22.096], [9.887, 10.249, 20.993], [3.27, 3.242, 22.476], [3.028, 3.729, 14.989], [5.719, 3.117, 17.058], [5.75, 4.998, 20.706], [6.081, 3.25, 22.521], [0.828, 6.744, 22.522], [6.048, 8.936, 17.212], [8.52, 3.248, 22.462], [8.238, 5.324, 14.876], [3.222, 4.992, 20.52], [6.179, 2.108, 14.051], [0.504, 1.497, 20.711], [6.082, 6.748, 22.52], [1.397, 2.394, 14.575], [9.883, 1.798, 16.194], [5.296, 0.244, 12.739], [9.772, 4.044, 13.514], [3.046, 0.386, 12.432], [6.614, 2.626, 12.233], [5.64, 1.301, 15.923], [4.712, 9.615, 15.494], [6.064, 4.961, 11.734], [8.675, 10.108, 15.476], [1.183, 5.492, 18.356]]}, "run_times": ["melt and quench of 2 cells with the learned potential PET-MAD, 64 runs (154 atoms): 1,754 to 5,091 s each on 4 vCPUs (AMD EPYC, Intel Xeon).", "r²SCAN relaxation, 128 runs (154 atoms): 95 to 1,143 s each on 16 vCPUs (AMD EPYC, Intel Xeon).", "HSE06 single point, 4 runs (154 atoms): 344 to 1,081 s each on 16 vCPUs (AMD EPYC, Intel Xeon)."]}